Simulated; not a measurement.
{"material": "amorphous SiO₂/largely crystalline HfO₂ with an oxide layer of 50% Ag and 50% Dy", "family": "dipole layers between amorphous silica and largely crystalline hafnia", "design": {"dopant": "Ag", "codopant": "Dy", "share": 50}, "added_cations_1e14_per_cm2": {"Ag": 3.63, "Dy": 3.63}, "method": "Learned potentials made this structure. NEP89 quenched the two films, and PET-MAD relaxed them, and then, with every mass set to 25 u, melted the middle of the stack at 5000 K, held it at 3200 K for 4.5 ps, cooled it to 1400 K in 9 ps and then to 100 K, and relaxed it. r²SCAN in our DFT code at 500 eV (PAW, Γ point, dipole correction) then relaxed it for up to 12 steps, towards 0.12 eV/Å. Atoms tagged 0 stayed where the potentials put them, and those tagged 2 moved as one body. The undoped stacks' and crystalline oxides' values were calculated beforehand in our DFT code, with the same PAW files. A threshold shift is the vacuum step of a blank, which is the same stack with a layer of HfO₂, less this stack's. The learned potential is poor for open 4f shells, so it melted Y in place of Dy, and only the DFT relaxation tells the two apart. There Dy is trivalent, with its 4f electrons held in the core, so their levels are left out of the gap.", "check_against_measurements": "This method missed its check: for six elements, differences between mean shifts were 0.32 V off, where 0.25 was allowed and predicting no change gives 0.44. That supports a large change's direction, and not its size. The other quantities are unchecked. No measured shift was compared for Ag. Measured with Dy alone, in other stacks: about −0.25 V from a 1 nm cap, of which an unknown share reached the interface (Van Elshocht et al., Journal of Vacuum Science and Technology B 27, 209, 2009).", "limits": "There is no silicon channel, gate metal or fixed charge, and the layer was put at the interface by hand. The potentials have no explicit long-range electrostatics. PET-MAD's energies favour large dipoles more than r²SCAN's do, so it probably exaggerates differences between layers. The slab's free faces can set its gap. The melt's height is fixed by an assumed volume for each oxide, which the added thickness mostly repeats.", "note": "This is one small glass. Its step scatters from glass to glass by 0.6 to 1.2 V, depending on the layer, so only the mean of many is a prediction. A state's shares are as our DFT code divides it among the atoms, and another division would give other shares.", "caution": "Some of these results are doubtful; see the notes after them.", "zero_of_the_shifts": "The blank only adds HfO₂ to HfO₂, which should shift nothing, yet its vacuum step lies 0.26 ± 0.05 V from that of the stack with no layer, for an unknown cause. So the zero of these shifts is unsure by about that much, and those from the blank were mostly more negative than the measured ones.", "threshold_shift_of_all_cells_V": {"mean": -0.834, "standard_error": 0.084, "cells": 120, "mean_from_the_stack_with_no_layer": -0.566}, "r2SCAN": {"vacuum_step_hafnia_less_silica_eV": -0.616, "slab_gap_eV": 2.601, "highest_filled_state_shares": {"O": 0.49, "Si": 0.0, "Hf": 0.04, "Ag": 0.47, "Dy": 0.0}, "lowest_empty_state_shares": {"O": 0.39, "Si": 0.01, "Hf": 0.04, "Ag": 0.51, "Dy": 0.04}, "threshold_shift_V": -1.245, "largest_force_left_eV_per_angstrom": 0.089, "dopants": {"Ag": {"effective_coordination_number": 3.78, "oxygen_bond_angstrom": 2.409, "share_of_its_oxygens_on_Si": 0.11, "share_of_its_oxygens_on_Hf": 0.84}, "Dy": {"effective_coordination_number": 4.82, "oxygen_bond_angstrom": 2.211, "share_of_its_oxygens_on_Si": 0.24, "share_of_its_oxygens_on_Hf": 0.82}}, "Si_O_Si_bridges": 45, "oxygens_on_one_Si": 6, "O_O_bonds": 0}, "structure_from_the_learned_potentials": {"cell_angstrom": [10.5, 10.5, 29.0], "elements": "O O O O Si O Si O O O O O Si O O Si Si Si O Si Si O O O Si O Si O O Si O O O Si O O O O O Si Si O O Si O O O O O Si Si O O O O O O Si Si O Si O O O Si Si O O Si O O Si O Hf Hf O O O O O O O O O O O O Hf O O Hf Hf O O O Hf Hf O O Hf O Hf Hf O Hf Hf Hf Hf O O Hf O Hf O O O O O O O O O O Hf O O O O Hf Hf Hf Hf O O O O Hf O Hf O O Hf O O Ag O Dy Ag O O Ag Ag Dy O Dy Dy O O O O", "tags": "0100111100100001010001101111000100100000111011001000101111110001101011012121122222111221122212221112111211211122221211112111212221121222222121111111111111111111", "positions_angstrom": [[7.958, 3.794, 7.708], [6.18, 8.458, 10.028], [5.118, 6.359, 5.408], [9.864, 5.05, 6.157], [2.904, 9.696, 9.645], [0.948, 2.856, 9.963], [3.826, 5.002, 10.373], [4.471, 8.391, 13.179], [9.252, 0.925, 7.859], [0.346, 1.408, 5.726], [4.47, 3.981, 11.516], [6.62, 9.999, 7.722], [1.799, 3.466, 8.67], [5.679, 4.941, 7.497], [5.818, 0.955, 5.549], [0.84, 1.357, 10.642], [1.825, 1.175, 6.404], [7.107, 0.637, 11.575], [1.164, 7.209, 6.615], [4.845, 2.131, 6.1], [5.746, 4.946, 5.864], [6.422, 3.58, 9.767], [5.932, 1.76, 11.608], [1.703, 10.051, 6.41], [1.143, 6.438, 11.479], [1.852, 7.371, 12.643], [6.425, 6.955, 10.574], [7.069, 4.055, 12.258], [5.318, 7.782, 7.738], [0.31, 5.913, 7.189], [3.46, 8.271, 6.063], [0.076, 7.343, 10.548], [8.858, 8.914, 8.888], [5.643, 9.071, 8.671], [2.254, 9.71, 13.436], [2.117, 8.838, 8.488], [7.311, 4.863, 5.399], [4.976, 3.59, 5.348], [1.847, 2.175, 7.692], [2.095, 8.552, 6.89], [9.304, 7.414, 9.485], [0.485, 1.543, 12.254], [7.596, 0.44, 10.039], [9.296, 1.217, 6.23], [3.148, 8.798, 10.959], [2.49, 5.854, 10.722], [4.357, 10.012, 8.989], [9.771, 6.56, 8.214], [7.96, 6.631, 10.071], [6.4, 3.652, 8.181], [5.002, 7.804, 6.138], [8.697, 2.614, 5.654], [9.875, 10.316, 14.153], [8.28, 0.032, 5.68], [10.163, 0.38, 10.142], [8.383, 1.191, 12.406], [1.802, 7.386, 15.565], [8.92, 0.027, 9.172], [6.105, 8.464, 13.052], [2.198, 0.555, 10.207], [6.719, 10.214, 6.085], [3.318, 1.574, 5.826], [5.481, 2.404, 7.61], [0.29, 5.267, 12.137], [9.732, 1.196, 13.305], [8.514, 4.124, 6.212], [3.288, 3.979, 9.199], [6.064, 8.851, 5.46], [5.987, 3.354, 11.3], [5.132, 6.022, 10.154], [1.253, 4.799, 7.921], [2.979, 8.582, 12.551], [6.23, 2.486, 21.829], [3.844, 9.548, 19.48], [7.694, 2.483, 23.221], [4.873, 6.001, 17.598], [4.553, 2.831, 17.65], [0.976, 5.986, 21.832], [0.977, 9.49, 21.828], [0.979, 2.489, 21.838], [8.952, 9.499, 21.631], [3.741, 7.74, 23.587], [4.497, 0.875, 19.905], [10.012, 4.033, 19.758], [9.741, 4.251, 16.586], [6.547, 4.231, 23.651], [3.704, 9.5, 21.632], [0.745, 3.877, 18.078], [1.879, 2.038, 18.447], [3.739, 4.238, 23.598], [5.117, 7.734, 22.122], [7.699, 5.983, 23.22], [9.527, 9.737, 17.647], [1.302, 7.739, 23.64], [8.955, 2.487, 21.639], [5.111, 0.736, 22.121], [5.95, 4.216, 18.031], [0.282, 6.071, 17.891], [4.751, 7.781, 20.014], [10.361, 0.739, 22.123], [4.962, 9.188, 17.873], [8.338, 9.415, 15.825], [0.777, 0.356, 18.076], [6.552, 7.734, 23.647], [6.018, 7.533, 18.412], [3.595, 2.777, 19.41], [7.699, 9.488, 23.217], [1.042, 9.192, 14.922], [7.622, 0.544, 19.562], [10.238, 0.632, 19.963], [2.449, 5.986, 23.217], [6.226, 9.485, 21.832], [2.448, 2.487, 23.226], [8.986, 4.238, 23.594], [9.908, 2.06, 17.782], [1.295, 0.736, 23.65], [2.029, 9.521, 18.803], [2.402, 4.415, 19.081], [7.777, 0.834, 15.976], [7.552, 2.979, 18.241], [8.986, 0.735, 23.596], [7.549, 7.891, 19.644], [5.179, 4.063, 19.906], [8.794, 2.122, 19.564], [6.544, 0.736, 23.646], [1.712, 4.576, 16.039], [3.737, 0.739, 23.594], [1.298, 4.24, 23.652], [10.364, 7.739, 22.119], [8.425, 2.748, 16.308], [8.818, 9.403, 19.564], [10.363, 4.236, 22.126], [1.389, 0.198, 16.128], [8.954, 5.989, 21.635], [8.991, 7.74, 23.588], [3.706, 5.984, 21.635], [2.448, 9.491, 23.216], [3.704, 2.491, 21.64], [5.111, 4.232, 22.126], [7.335, 5.802, 18.027], [6.228, 5.982, 21.835], [0.103, 6.077, 15.913], [10.188, 7.892, 20.034], [5.062, 6.009, 14.769], [1.623, 2.393, 15.595], [9.872, 8.071, 15.5], [7.037, 6.274, 15.562], [5.46, 3.989, 14.032], [6.523, 7.135, 12.184], [6.997, 8.435, 14.397], [6.007, 0.729, 17.609], [2.42, 6.59, 19.691], [9.077, 6.142, 19.361], [7.267, 8.149, 16.876], [3.413, 5.993, 16.015], [9.096, 4.369, 12.985], [6.838, 3.947, 15.959], [6.508, 9.836, 12.282], [9.533, 2.518, 14.281], [8.982, 5.709, 14.606]]}, "structure_after_r2SCAN": {"cell_angstrom": [10.5, 10.5, 29.0], "elements": "O O O O Si O Si O O O O O Si O O Si Si Si O Si Si O O O Si O Si O O Si O O O Si O O O O O Si Si O O Si O O O O O Si Si O O O O O O Si Si O Si O O O Si Si O O Si O O Si O Hf Hf O O O O O O O O O O O O Hf O O Hf Hf O O O Hf Hf O O Hf O Hf Hf O Hf Hf Hf Hf O O Hf O Hf O O O O O O O O O O Hf O O O O Hf Hf Hf Hf O O O O Hf O Hf O O Hf O O Ag O Dy Ag O O Ag Ag Dy O Dy Dy O O O O", "tags": "0100111100100001010001101111000100100000111011001000101111110001101011012121122222111221122212221112111211211122221211112111212221121222222121111111111111111111", "positions_angstrom": [[7.958, 3.794, 7.708], [6.212, 8.468, 10.008], [5.118, 6.359, 5.408], [9.864, 5.05, 6.157], [2.899, 9.709, 9.642], [0.938, 2.863, 9.943], [3.819, 5.034, 10.327], [4.424, 8.507, 13.185], [9.252, 0.925, 7.859], [0.346, 1.408, 5.726], [4.431, 4.028, 11.489], [6.62, 9.999, 7.722], [1.799, 3.466, 8.67], [5.679, 4.941, 7.497], [5.818, 0.955, 5.549], [0.83, 1.37, 10.634], [1.825, 1.175, 6.404], [7.072, 0.708, 11.531], [1.164, 7.209, 6.615], [4.845, 2.131, 6.1], [5.746, 4.946, 5.864], [6.417, 3.621, 9.761], [5.9, 1.827, 11.574], [1.703, 10.051, 6.41], [1.16, 6.453, 11.433], [1.901, 7.332, 12.613], [6.426, 6.969, 10.571], [7.009, 4.157, 12.245], [5.318, 7.782, 7.738], [0.31, 5.913, 7.189], [3.46, 8.271, 6.063], [0.092, 7.388, 10.534], [8.858, 8.914, 8.888], [5.643, 9.071, 8.671], [2.133, 9.754, 13.336], [2.117, 8.838, 8.488], [7.311, 4.863, 5.399], [4.976, 3.59, 5.348], [1.847, 2.175, 7.692], [2.095, 8.552, 6.89], [9.31, 7.422, 9.488], [0.455, 1.607, 12.225], [7.585, 0.481, 10.004], [9.296, 1.217, 6.23], [3.134, 8.804, 10.942], [2.478, 5.886, 10.621], [4.357, 10.012, 8.989], [9.771, 6.56, 8.214], [7.977, 6.638, 10.102], [6.4, 3.652, 8.181], [5.002, 7.804, 6.138], [8.697, 2.614, 5.654], [9.812, 10.484, 14.139], [8.28, 0.032, 5.68], [10.164, 0.375, 10.136], [8.342, 1.272, 12.353], [1.755, 7.582, 15.491], [8.915, 0.03, 9.174], [6.054, 8.552, 13.005], [2.19, 0.571, 10.19], [6.719, 10.214, 6.085], [3.318, 1.574, 5.826], [5.481, 2.404, 7.61], [0.309, 5.272, 12.066], [9.679, 1.341, 13.26], [8.514, 4.124, 6.212], [3.296, 3.98, 9.167], [6.064, 8.851, 5.46], [5.957, 3.421, 11.293], [5.136, 6.045, 10.122], [1.253, 4.799, 7.921], [2.936, 8.617, 12.534], [6.067, 2.735, 21.711], [3.719, 9.792, 19.367], [7.532, 2.732, 23.104], [4.74, 6.229, 17.466], [4.411, 3.092, 17.5], [0.814, 6.235, 21.714], [0.814, 9.739, 21.711], [0.816, 2.738, 21.72], [8.79, 9.748, 21.513], [3.578, 7.989, 23.47], [4.364, 1.121, 19.785], [9.868, 4.268, 19.66], [9.668, 4.451, 16.453], [6.384, 4.48, 23.533], [3.541, 9.749, 21.514], [0.625, 4.094, 18.002], [1.764, 2.262, 18.344], [3.576, 4.487, 23.48], [4.954, 7.983, 22.004], [7.536, 6.232, 23.102], [9.421, 9.972, 17.544], [1.139, 7.988, 23.523], [8.792, 2.736, 21.521], [4.948, 0.985, 22.003], [5.829, 4.447, 17.907], [0.148, 6.276, 17.804], [4.614, 8.029, 19.888], [10.198, 0.988, 22.006], [4.817, 9.427, 17.742], [8.272, 9.619, 15.757], [0.661, 0.582, 17.999], [6.389, 7.983, 23.529], [5.868, 7.769, 18.278], [3.475, 3.016, 19.291], [7.536, 9.736, 23.1], [0.973, 9.381, 14.903], [7.484, 0.784, 19.424], [10.098, 0.862, 19.853], [2.286, 6.235, 23.1], [6.063, 9.734, 21.714], [2.285, 2.736, 23.108], [8.824, 4.487, 23.477], [9.787, 2.281, 17.689], [1.132, 0.985, 23.532], [1.898, 9.74, 18.715], [2.258, 4.639, 19.026], [7.687, 1.038, 15.852], [7.448, 3.243, 18.146], [8.823, 0.984, 23.478], [7.392, 8.117, 19.525], [5.064, 4.298, 19.772], [8.655, 2.353, 19.464], [6.381, 0.985, 23.529], [1.649, 4.787, 15.974], [3.574, 0.988, 23.476], [1.136, 4.489, 23.535], [10.201, 7.988, 22.001], [8.345, 2.942, 16.228], [8.654, 9.627, 19.456], [10.2, 4.484, 22.009], [1.349, 0.406, 16.069], [8.791, 6.238, 21.517], [8.828, 7.989, 23.47], [3.544, 6.233, 21.517], [2.285, 9.74, 23.098], [3.541, 2.74, 21.522], [4.948, 4.481, 22.008], [7.209, 6.037, 17.88], [6.065, 6.231, 21.718], [0.05, 6.277, 15.832], [10.033, 8.133, 19.906], [5.068, 6.124, 14.628], [1.707, 2.596, 15.554], [9.817, 8.257, 15.463], [7.008, 6.463, 15.472], [5.301, 4.004, 14.041], [6.463, 7.198, 12.171], [6.978, 8.566, 14.319], [5.843, 0.962, 17.379], [2.238, 6.868, 19.55], [8.933, 6.369, 19.256], [7.149, 8.393, 16.786], [3.368, 6.165, 15.831], [9.04, 4.53, 12.934], [6.781, 4.144, 15.847], [6.442, 9.905, 12.199], [9.469, 2.686, 14.191], [8.946, 5.926, 14.484]]}, "notes_on_the_results": {"known_limit": "Where our DFT code holds a lanthanide's 4f shell in the core, it uses pslibrary's PAW files with an added f projector. That projector was set by agreement with VASP, so a repeat in VASP isn't wholly independent. "}, "run_times": ["melt and quench of 2 cells with the learned potential PET-MAD, 64 runs (160 atoms): 2,062 to 4,887 s each on 4 vCPUs (AMD EPYC, Intel Xeon).", "r²SCAN relaxation in our DFT code, 120 runs (160 atoms): 135 to 909 s each on 16 vCPUs (AMD EPYC, Intel Xeon).", "HSE06 single point in our DFT code, 3 runs (160 atoms): 547 to 818 s each on 16 vCPUs (AMD EPYC)."]}